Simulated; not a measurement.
{"formula": "Sc2Co3Ni", "space_group": "R-3m", "property": "magnetic moments under pressure", "method": {"name": "r²SCAN, from cells of slightly less and more volume with the shape and atoms relaxed, at 0 K", "program": "dft", "known_error": "In our tests of r²SCAN on three strongly magnetic metals, the net moment's fall with pressure was within 12% of the measured one in two of them, but three times too small in YFe₂, and in 29 crystals whose d ln m/d ln V was 1 or more, another meta-GGA found no magnetic order in half, and typically differed by a factor of two in the rest."}, "notes": ["The remaining notes are on the crystal's structure and ground state.", "r²SCAN can give a metal moments that are too large, or that the real one lacks, and can choose the wrong order."], "structure": {"cell": {"a": 4.773, "c": 12.473}, "sites": [["Sc", "6c", 0, 0, 0.3797], ["Co", "9d", 0.5, 0, 0.5], ["Ni", "3a", 0, 0, 0]], "relaxed_in": "r²SCAN", "starting_structure": "a calculated one from the Alexandria database"}, "values": {"log_moment_slope_with_log_volume": 1.14, "hydrostatic_bulk_modulus_GPa": 139}, "ground_state": {"method": "r²SCAN", "program": "dft", "energy_above_hull_meV_per_atom": 0, "magnetic_order": "ferromagnetic"}, "notes_on_the_results": {"notes": ["With 2% less and more volume (steps of 0.02 in ln V), and the shape and atoms relaxed, in the same magnetic order, the pressure changes by +2.90 and −2.66 GPa, which is a bulk modulus of 139 GPa. Each 1% of volume changes a by 0.28% and c by 0.44%.", "The integral of the spin density's size, which is 1.06 μB per atom, changes by −2.31% when squeezed and by +2.26% when stretched, so d ln m/d ln V is 1.14. The net moment changes by −0.037 and +0.034 μB per formula unit."]}, "run_times": {"this_property": ["r²SCAN relaxation in a fixed cell, 5 runs (6 atoms, 11×11×11 k-mesh, spin-polarised): from 11 s (1 step) to 19 s (3 steps) on 16 vCPUs (AMD EPYC), summing to 77 s."]}}